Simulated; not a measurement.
{"formula": "Nb5Ge3", "space_group": "I4/mcm", "property": "cell", "units": {"volume": "Å³ per atom", "a": "Å", "c": "Å"}, "notes": ["A calculated cell leaves out zero-point and thermal expansion, unless its method names them.", "The starting structure is a calculated one from the Materials Project, with 16 atoms in the primitive cell.", "Each ground state has the lowest of a few collinear magnetic orders, which needn't be the real crystal's.", "A method without structure_from relaxed the crystal itself. Its time sums all of its runs on this crystal, with any search of magnetic orders. A method with structure_from starts from that ground state, whose runs its time leaves out, and so does one with relaxed_again_from, which then relaxes the crystal by its own method. Runs on elements and free atoms, which many crystals share, are mostly left out too. Machines differ, so like runs' times can differ severalfold. K-points are counted before symmetry."], "calculated": {"learned potentials": [{"method": "MACE-MPA-0 (a learned potential that was trained on PBE), at its own relaxed structure and not DFT's", "program": "UPET 0.3.1; MACE 0.3.16; ASE 3.30", "calculation": "a look by learned potentials", "values": {"volume": 16.87}, "vCPU_hours": 0.38, "longest_run": "The learned potentials MACE-MPA-0, PET-MAD, PET-OMat and PET-OMATPES, relaxation in each (12 atoms): 49 s on 4 vCPUs (AMD EPYC)", "time_is_shared_with": ["PET-MAD", "PET-OMATPES", "PET-OMat"]}, {"method": "PET-MAD (a learned potential that was trained on r²SCAN), at its own relaxed structure and not DFT's", "program": "UPET 0.3.1; MACE 0.3.16; ASE 3.30", "calculation": "a look by learned potentials", "values": {"volume": 16.71}, "vCPU_hours": 0.38, "longest_run": "The learned potentials MACE-MPA-0, PET-MAD, PET-OMat and PET-OMATPES, relaxation in each (12 atoms): 49 s on 4 vCPUs (AMD EPYC)", "time_is_shared_with": ["PET-OMATPES", "PET-OMat", "MACE-MPA-0"]}, {"method": "PET-OMat (a learned potential that was trained on PBE), at its own relaxed structure and not DFT's", "program": "UPET 0.3.1; MACE 0.3.16; ASE 3.30", "calculation": "a look by learned potentials", "values": {"volume": 17.01}, "vCPU_hours": 0.38, "longest_run": "The learned potentials MACE-MPA-0, PET-MAD, PET-OMat and PET-OMATPES, relaxation in each (12 atoms): 49 s on 4 vCPUs (AMD EPYC)", "time_is_shared_with": ["PET-MAD", "PET-OMATPES", "MACE-MPA-0"]}, {"method": "PET-OMATPES (a learned potential that was trained on r²SCAN), at its own relaxed structure and not DFT's", "program": "UPET 0.3.1; MACE 0.3.16; ASE 3.30", "calculation": "a look by learned potentials", "values": {"volume": 16.82}, "vCPU_hours": 0.38, "longest_run": "The learned potentials MACE-MPA-0, PET-MAD, PET-OMat and PET-OMATPES, relaxation in each (12 atoms): 49 s on 4 vCPUs (AMD EPYC)", "time_is_shared_with": ["PET-MAD", "PET-OMat", "MACE-MPA-0"]}], "the local density approximation": [{"method": "LDA", "program": "our DFT code", "values": {"volume": 15.98, "a": 10.053, "c": 5.061}, "magnetic_order": "none", "vCPU_hours": 0.15, "longest_run": "Our DFT code, LDA single point (16 atoms, 360 k-points): 16 s on 4 vCPUs (AMD EPYC)"}], "GGAs": [{"method": "AM05", "program": "VASP 6.6.1", "values": {"volume": 16.25, "a": 10.107, "c": 5.09}, "magnetic_order": "none"}, {"method": "BLYP", "program": "our DFT code", "values": {"volume": 17.59, "a": 10.35, "c": 5.255}, "magnetic_order": "none", "vCPU_hours": 0.14, "longest_run": "Our DFT code, BLYP single point (16 atoms, 160 k-points, spin-polarised, light settings): 18 s on 4 vCPUs (AMD EPYC)"}, {"method": "PBE", "program": "VASP 6.6.1", "values": {"volume": 16.86, "a": 10.221, "c": 5.165}, "magnetic_order": "none"}, {"method": "PBE", "program": "our DFT code", "values": {"volume": 16.85, "a": 10.219, "c": 5.163}, "magnetic_order": "none", "vCPU_hours": 0.21, "longest_run": "Our DFT code, PBE single point (16 atoms, 320 k-points): 21 s on 4 vCPUs (AMD EPYC)"}, {"method": "PBEsol", "program": "our DFT code", "values": {"volume": 16.31, "a": 10.119, "c": 5.099}, "magnetic_order": "none", "vCPU_hours": 0.15, "longest_run": "Our DFT code, PBEsol single point (16 atoms, 360 k-points): 17 s on 4 vCPUs (AMD EPYC)"}, {"method": "PBEsol", "program": "VASP 6.6.1", "values": {"volume": 16.32, "a": 10.12, "c": 5.1}, "magnetic_order": "none"}, {"method": "revPBE", "program": "our DFT code", "values": {"volume": 17.05, "a": 10.257, "c": 5.186}, "magnetic_order": "none", "vCPU_hours": 0.15, "longest_run": "Our DFT code, revPBE single point (16 atoms, 160 k-points, spin-polarised, light settings): 14 s on 4 vCPUs (AMD EPYC)"}, {"method": "RPBE", "program": "our DFT code", "values": {"volume": 17.13, "a": 10.272, "c": 5.195}, "magnetic_order": "none", "vCPU_hours": 0.26, "longest_run": "Our DFT code, RPBE single point with band energies (16 atoms, 160 k-points, bands at 129 k-points): 29 s on 16 vCPUs (Intel Xeon)"}], "GGAs with dispersion forces": [{"method": "BEEF-vdW", "program": "VASP 6.6.1", "values": {"volume": 16.9, "a": 10.231, "c": 5.166}, "magnetic_order": "none"}, {"method": "optB86b-vdW", "program": "VASP 6.6.1", "values": {"volume": 16.57, "a": 10.167, "c": 5.129}, "magnetic_order": "none"}, {"method": "optB88-vdW", "program": "VASP 6.6.1", "values": {"volume": 16.83, "a": 10.216, "c": 5.161}, "magnetic_order": "none"}, {"method": "PBE+D3", "program": "our DFT code", "values": {"volume": 16.27, "a": 10.114, "c": 5.092}, "magnetic_order": "none", "vCPU_hours": 0.17, "longest_run": "Our DFT code, PBE+D3 single point (16 atoms, 160 k-points, spin-polarised, light settings): 15 s on 4 vCPUs (AMD EPYC)"}, {"method": "rev-vdW-DF2", "program": "VASP 6.6.1", "values": {"volume": 16.61, "a": 10.174, "c": 5.134}, "magnetic_order": "none"}, {"method": "revPBE+D3", "program": "our DFT code", "values": {"volume": 15.97, "a": 10.058, "c": 5.053}, "magnetic_order": "none", "vCPU_hours": 0.18, "longest_run": "Our DFT code, revPBE+D3 relaxation (16 atoms, 160 k-points, 7 steps): 17 s on 16 vCPUs (AMD EPYC)"}, {"method": "rVV10", "program": "VASP 6.6.1", "values": {"volume": 17.19, "a": 10.279, "c": 5.206}, "magnetic_order": "none"}, {"method": "vdW-DF-cx", "program": "VASP 6.6.1", "values": {"volume": 16.38, "a": 10.133, "c": 5.106}, "magnetic_order": "none"}, {"method": "vdW-DF2", "program": "VASP 6.6.1", "values": {"volume": 17.98, "a": 10.419, "c": 5.3}, "magnetic_order": "none"}, {"method": "vdW-DF3-opt2", "program": "VASP 6.6.1", "values": {"volume": 16.56, "a": 10.165, "c": 5.128}, "magnetic_order": "none"}], "meta-GGAs": [{"method": "LAK", "program": "VASP 6.6.1", "values": {"volume": 17.26, "a": 10.31, "c": 5.197}, "magnetic_order": "none"}, {"method": "MS2", "program": "VASP 6.6.1", "values": {"volume": 16.39, "a": 10.135, "c": 5.106}, "magnetic_order": "none"}, {"method": "revTPSS", "program": "VASP 6.6.1", "values": {"volume": 16.38, "a": 10.135, "c": 5.104}, "magnetic_order": "none"}, {"method": "r²SCAN", "program": "our DFT code", "values": {"volume": 16.66, "a": 10.188, "c": 5.138}, "magnetic_order": "none", "vCPU_hours": 0.26, "longest_run": "Our DFT code, r²SCAN single point (16 atoms, 160 k-points, spin-polarised, light settings): 44 s on 4 vCPUs (AMD EPYC)"}, {"method": "r²SCAN", "program": "VASP 6.6.1", "values": {"volume": 16.67, "a": 10.189, "c": 5.139}, "magnetic_order": "none"}, {"method": "r²SCAN", "program": "ABINIT 10.8.3", "values": {"volume": 16.67, "a": 10.188, "c": 5.14}, "magnetic_order": "none"}, {"method": "r²SCAN+D3", "program": "our DFT code", "values": {"volume": 16.41, "a": 10.142, "c": 5.105}, "magnetic_order": "none", "vCPU_hours": 0.15, "longest_run": "Our DFT code, r²SCAN+D3 single point (16 atoms, 160 k-points, spin-polarised, light settings): 15 s on 4 vCPUs (AMD EPYC)"}, {"method": "r²SCAN+D4", "program": "our DFT code", "values": {"volume": 16.57, "a": 10.171, "c": 5.126}, "magnetic_order": "none", "vCPU_hours": 0.2, "longest_run": "Our DFT code, r²SCAN+D4 single point (16 atoms, 160 k-points, spin-polarised, light settings): 20 s on 4 vCPUs (AMD EPYC)"}, {"method": "r²SCAN+rVV10", "program": "our DFT code", "values": {"volume": 16.54, "a": 10.166, "c": 5.122}, "magnetic_order": "none", "vCPU_hours": 0.23, "longest_run": "Our DFT code, r²SCAN+rVV10 single point (16 atoms, 45 k-points, spin-polarised): 11 s on 4 vCPUs (AMD EPYC)"}, {"method": "r²SCAN-L", "program": "VASP 6.6.1", "values": {"volume": 16.72, "a": 10.195, "c": 5.149}, "magnetic_order": "none"}, {"method": "SCAN", "program": "VASP 6.6.1", "values": {"volume": 16.5, "a": 10.159, "c": 5.114}, "magnetic_order": "none"}], "hybrid functionals": [{"method": "B3LYP", "program": "our DFT code", "values": {"volume": 17.07, "a": 10.261, "c": 5.189}, "magnetic_order": "none", "vCPU_hours": 6.9, "longest_run": "Our DFT code, B3LYP relaxation (16 atoms, 45 k-points, 6 steps): 9.0 min on 16 vCPUs (AMD EPYC)"}, {"method": "HSE06", "program": "our DFT code", "values": {"volume": 16.47, "a": 10.155, "c": 5.111}, "magnetic_order": "none", "vCPU_hours": 3.6, "longest_run": "Our DFT code, HSE06 relaxation (16 atoms, 45 k-points, 6 steps): 6.0 min on 16 vCPUs (Intel Xeon)"}, {"method": "HSE06", "program": "VASP 6.6.1", "values": {"volume": 16.45, "a": 10.167, "c": 5.094}, "magnetic_order": "none"}, {"method": "HSE06+D3", "program": "our DFT code", "values": {"volume": 15.76, "a": 10.018, "c": 5.026}, "magnetic_order": "none", "vCPU_hours": 3.5, "longest_run": "Our DFT code, HSE06+D3 relaxation (16 atoms, 45 k-points, 6 steps): 5.4 min on 16 vCPUs (Intel Xeon)"}, {"method": "HSEsol", "program": "our DFT code", "values": {"volume": 16.15, "a": 10.091, "c": 5.075}, "magnetic_order": "none", "vCPU_hours": 3.1, "longest_run": "Our DFT code, HSEsol single point (16 atoms, 45 k-points, spin-polarised): 4.0 min on 16 vCPUs (AMD EPYC)"}, {"method": "PBE0", "program": "our DFT code", "values": {"volume": 16.47, "a": 10.146, "c": 5.12}, "magnetic_order": "none", "vCPU_hours": 3.9, "longest_run": "Our DFT code, PBE0 relaxation (16 atoms, 45 k-points, 7 steps): 6.2 min on 16 vCPUs (AMD EPYC)"}, {"method": "r²SCAN0", "program": "our DFT code", "values": {"volume": 16.4, "a": 10.146, "c": 5.098}, "magnetic_order": "ferromagnetic, too faint to trust", "vCPU_hours": 11, "longest_run": "Our DFT code, r²SCAN0 relaxation (16 atoms, 45 k-points, spin-polarised, 5 steps): 18 min on 16 vCPUs (Intel Xeon)"}, {"method": "r²SCANh", "program": "our DFT code", "values": {"volume": 16.55, "a": 10.171, "c": 5.12}, "magnetic_order": "none", "vCPU_hours": 3.8, "longest_run": "Our DFT code, r²SCANh single point (16 atoms, 45 k-points, spin-polarised): 5.2 min on 16 vCPUs (AMD EPYC)"}]}, "without_a_value": [{"methods": ["OFR2 in VASP"], "why": "It gave no result. The electrons did not reach self-consistency."}]}